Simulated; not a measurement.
{"formula": "Mg3V4(PO4)6", "space_group": "P-1", "property": "band gap and magnetic moments under pressure", "method": {"name": "r²SCAN+U (U = 1 eV on V), from cells of slightly less and more volume with the shape and atoms relaxed, at 0 K", "program": "dft", "known_error": "In our tests of r²SCAN on nine mostly stiff crystals without moments, the gap's dE/d ln V was on average 1.0 eV from the measured one and its dE/dP 7 meV per GPa, though a soft crystal's error per GPa can be many times that, and those tests say nothing of a magnet's slopes."}, "notes": ["The remaining notes are on the crystal's structure and ground state.", "In our tests on oxides, the gap in r²SCAN with a U missed measured ones by 0.5 eV on average, and was about as often too wide as too narrow.", "r²SCAN+U can choose the wrong magnetic order, or give one to a crystal that really has none."], "caution": "Some of these results are doubtful; see the notes after them.", "structure": {"cell": {"a": 6.347, "b": 7.905, "c": 9.33, "alpha": 105.43, "beta": 108.62, "gamma": 101.25}, "sites": [["Mg", "1a", 0, 0, 0], ["Mg", "2i", 0.2797, 0.8109, 0.2894], ["V", "2i", 0.0467, 0.7152, 0.5223], ["V", "2i", 0.3894, 0.4632, 0.1156], ["P", "2i", 0.0869, 0.5903, 0.8335], ["P", "2i", 0.2274, 0.1442, 0.7694], ["P", "2i", 0.3932, 0.2303, 0.3666], ["O", "2i", 0.0144, 0.1811, 0.66], ["O", "2i", 0.0623, 0.541, 0.654], ["O", "2i", 0.1036, 0.7849, 0.9139], ["O", "2i", 0.1238, 0.5427, 0.1636], ["O", "2i", 0.2131, 0.9441, 0.7078], ["O", "2i", 0.2286, 0.1998, 0.9427], ["O", "2i", 0.2438, 0.2797, 0.4609], ["O", "2i", 0.2683, 0.0377, 0.235], ["O", "2i", 0.3079, 0.5401, 0.9191], ["O", "2i", 0.3743, 0.7685, 0.5072], ["O", "2i", 0.4509, 0.3671, 0.2858], ["O", "2i", 0.4571, 0.2622, 0.771]], "relaxed_in": "r²SCAN+U (U = 1 eV on V)", "starting_structure": "a calculated one from the Materials Project"}, "values": {"gap_slope_with_pressure_meV_per_GPa": 1.2, "gap_slope_with_log_volume_eV": -0.16, "least_direct_gap_slope_with_log_volume_eV": -0.14, "log_moment_slope_with_log_volume": 0.12, "hydrostatic_bulk_modulus_GPa": 129}, "ground_state": {"method": "r²SCAN+U", "program": "dft", "energy_above_hull_meV_per_atom": 0, "band_gap_eV": 1.69, "magnetic_order": "antiferromagnetic"}, "notes_on_the_results": {"notes": ["With 2% less and more volume (steps of 0.02 in ln V), and the shape and atoms relaxed, in the same magnetic order, the pressure changes by +2.66 and −2.49 GPa, which is a bulk modulus of 129 GPa. Each 1% of volume changes a by 0.26%, b by 0.32% and c by 0.34%, and the angles too.", "The r²SCAN+U gap changes by 0 meV when squeezed and by −6 meV when stretched, so dE/d ln V is −0.16 eV and dE/dP is 1.2 meV per GPa. The two sides differ, so that slope is rough.", "The gap stays direct, so the least direct gap has nearly the same slope.", "The integral of the spin density's size, which is 0.23 μB per atom, changes by −0.22% when squeezed and by +0.24% when stretched, so d ln m/d ln V is 0.12.", "A slope of under 1 eV in the volume is within the method's error, so even its sign is unsure."]}, "run_times": {"this_property": ["r²SCAN+U relaxation in a fixed cell, 9 runs (74 atoms, 48 k-points, spin-polarised): from 2.1 min (2 steps) to 10 min (6 steps) on 16 vCPUs, summing to 38 min.", "r²SCAN+U single point with band energies, 3 runs (74 atoms, 48 k-points, bands at 40 k-points, spin-polarised): 91 s to 1.9 min each on 16 vCPUs (AMD EPYC), summing to 5.2 min.", "Together these used 12 vCPU-hours."]}}